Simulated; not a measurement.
{"formula": "FrReO4", "space_group": "I4_1/a", "property": "spin–orbit splittings at the band edges", "method": {"name": "r²SCAN with spin–orbit coupling", "program": "dft", "known_error": "In our tests on 11 semiconductors with no atom heavier than tellurium, r²SCAN's split-off energies were typically 5% under the measured ones (in Carrier and Wei, arXiv:cond-mat/0403409), while its gaps are usually too narrow, and its spin splittings have had only one test against measurement (Sakano et al., arXiv:1205.3005)."}, "notes": ["The bands, and so the gap, were made self-consistent with spin–orbit coupling, with no atom moved.", "The crystal has an inversion, which with time reversal keeps every level twofold, so no band's spins are split.", "The remaining notes are on the crystal's structure and ground state.", "Nearly all the compounds of Fr from which the hull is built are copies of like elements' compounds, so a missing competing phase is likelier than usual.", "The gap in r²SCAN is typically 20 to 30% too narrow, by our tests."], "values": {"r²SCAN_gap_without_the_coupling_eV": 4.89, "r²SCAN_gap_with_the_coupling_eV": 4.81, "valence_top_at": "Γ", "conduction_bottom_at": "Γ", "valence_spin_splitting_meV": 0, "valence_spin_splitting_coefficient_α_eV_Å": 0, "conduction_spin_splitting_meV": 0, "conduction_spin_splitting_coefficient_α_eV_Å": 0}, "structure": {"origin_choice": 2, "cell": {"a": 6.2, "c": 14.128}, "sites": [["Fr", "4a", 0, 0.25, 0.125], ["Re", "4b", 0, 0.25, 0.625], ["O", "16f", 0.0955, 0.0424, 0.6953]], "relaxed_in": "r²SCAN", "starting_structure": "a guess, made by putting other elements into another crystal's structure, with its cell estimated from like compounds, by learned potentials and a fit to DFT's volumes"}, "ground_state": {"method": "r²SCAN", "program": "dft", "energy_above_hull_meV_per_atom": 0, "magnetic_order": "none"}, "notes_on_the_results": {"notes": ["Without the coupling, neither edge is a threefold level that lies clear of the other bands, so no split-off energy is given."]}, "run_times": {"this_property": ["r²SCAN+SOC single point with band energies (12 atoms, 32 k-points, with a search for the band edges over many further k-points): 2.7 min on 16 vCPUs (Intel Xeon)."]}}